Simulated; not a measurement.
{"material": "amorphous Sb₂₅Ge₁₅Te₃₁Se₂₉", "family": "selector and phase-change alloys", "design": {"base": "Sb", "second": "Te", "second_percent": 31, "third": "Se", "third_percent": 29, "fourth": "Ge", "fourth_percent": 15}, "nominal_atomic_percent": {"Ge": 15.0, "Sb": 25.0, "Se": 29.0, "Te": 31.0}, "method": "One cell of this glass, which learned potentials quenched from the melt and DFT then relaxed. One cell's values scatter about the glass's. The melts were cooled under a load, which was chosen to bring six trial glasses near their measured densities. So fast a quench leaves more disorder than a real glass has, and the composition may really crystallise or unmix. VASP then calculated the cells in r²SCAN+rVV10 at one k-point, without spin. A cell counts as relaxed if no force is over 0.15 eV/Å. A learned potential proposes how the ions follow a strain or a field, and directions in which it slides are pinned. That can leave one cell's modulus a fifth too high. The moduli are Voigt's averages, an upper bound. Neighbours are counted within 0.4 Å of the sum of their covalent radii but not across four-membered rings, and their means are over the atoms. The mean bond length averages each kind of bond's median. The formation energy is from the elements' crystals and molecules, whose runs had their own cutoff and k-meshes, with no correction. The electrons' responses are plain r²SCAN's. The spectrum is of independent electrons on a finer mesh, with the empty bands raised by HSE06's shift. Tauc's line is fitted where α is 100,000 to 400,000 per cm. The index is at 1550 nm, from that spectrum alone. The index leaves out the defects' absorption, below the Tauc gap or under 0.25 eV in r²SCAN. A nearly gapless cell's index can be a fifth from the others'.", "check_against_measurements": {"summary": "Against measurements on chalcogenide films and glasses, this method's mean error, and its root-mean-square error in a change, were: density 3% low and 4% (32 cases, and 1 with no value); Young's modulus 14% low and 20% (32 cases); index 7% high and 11% (18 cases); dielectric constant κ 4% high and 24% (8 cases, and 2 with no value); Tauc gap 22% low and 29% (27 cases). Over amorphous materials of all sorts, they were 1% high and 2% for 50 bond lengths, and 1% high and 13% for 53 coordination numbers. Between like materials the Tauc gap did no better than predicting no change. There were too few cases to judge dielectric constant κ. No formation energy or thermal conductivity was compared.", "properties": {"density": {"bar": "met", "least_change_taken_as_resolved": "10%"}, "Young's modulus": {"bar": "missed, with an error in a change of 20%, against a bar of 13% and 44% for predicting no change", "least_change_taken_as_resolved": "22%"}, "refractive index": {"bar": "missed, with an error in a change of 11%, against a bar of 3.5% and 22% for predicting no change", "least_change_taken_as_resolved": "13%"}, "mean bond length": {"bar": "missed, with an error in a change of 2.7% among films, against a bar of 2% and 22% for predicting no change", "least_change_taken_as_resolved": "4%"}, "mean coordination number": {"bar": "missed, with an error in a change of 13% (15% among films), against a bar of 10% and 69% for predicting no change", "least_change_taken_as_resolved": "17%"}}, "failed": {"Tauc gap, between like materials": "an error in a change of 29%, against a bar of 9% and 24% for predicting no change"}}, "atoms_in_the_cell": {"Ge": 15, "Sb": 26, "Se": 30, "Te": 32}, "density_g_per_cm3": 5.279, "youngs_modulus_gpa": 18.734, "mean_coordination": 2.583, "mean_bond_length_angstrom": 2.664, "formation_energy_ev_per_atom": -0.09, "bulk_modulus_gpa": 15.153, "shear_modulus_gpa": 7.239, "failures": [], "structure_from_the_learned_potential": {"cubic_cell_side_angstrom": 14.931, "positions_angstrom": {"Ge": [[7.85, 12.132, 13.737], [13.412, 8.39, 6.614], [7.538, 12.668, 10.17], [3.694, 10.22, 3.33], [5.448, 0.494, 8.258], [3.885, 12.045, 12.533], [14.78, 12.316, 13.824], [9.254, 1.505, 2.181], [6.843, 1.375, 14.866], [9.824, 4.354, 11.65], [4.082, 3.612, 14.732], [11.976, 9.761, 13.996], [3.053, 0.703, 0.405], [10.748, 10.678, 7.286], [13.14, 4.804, 5.372]], "Sb": [[13.787, 0.127, 7.316], [11.109, 13.352, 0.238], [5.84, 7.912, 4.211], [4.533, 5.2, 8.65], [0.723, 11.065, 5.869], [7.096, 4.17, 3.357], [12.908, 2.54, 10.268], [8.69, 1.758, 8.999], [9.169, 7.452, 13.53], [12.889, 6.253, 12.541], [2.128, 7.158, 5.577], [3.517, 7.855, 0.499], [0.558, 2.283, 2.801], [8.724, 6.524, 8.855], [1.261, 8.909, 12.825], [11.948, 2.064, 4.592], [4.27, 13.839, 3.386], [0.067, 14.921, 13.199], [6.198, 3.446, 6.097], [14.422, 5.852, 2.266], [5.754, 8.795, 11.561], [3.018, 1.601, 8.105], [1.171, 4.909, 10.193], [7.848, 10.681, 2.309], [9.58, 12.883, 5.134], [1.146, 12.74, 9.656]], "Se": [[12.001, 12.264, 6.045], [14.182, 0.646, 4.431], [8.494, 11.077, 6.752], [10.911, 0.066, 3.047], [7.909, 12.953, 1.034], [11.589, 5.028, 10.165], [10.175, 11.101, 3.328], [13.24, 11.796, 0.68], [6.314, 1.903, 10.003], [11.24, 1.001, 6.865], [9.641, 3.656, 3.136], [11.054, 8.41, 6.782], [14.577, 9.901, 8.02], [3.77, 2.437, 1.897], [7.799, 5.437, 11.014], [2.209, 12.225, 3.309], [13.875, 6.169, 7.27], [6.923, 1.271, 2.527], [10.189, 5.016, 13.917], [2.052, 8.373, 2.573], [0.819, 0.041, 0.915], [9.676, 2.041, 11.481], [10.17, 11.875, 13.119], [4.325, 5.913, 4.927], [9.344, 1.429, 14.777], [0.552, 4.555, 4.462], [11.085, 8.165, 11.864], [3.265, 1.879, 13.282], [2.504, 6.762, 8.214], [2.627, 13.924, 11.365]], "Te": [[13.696, 14.265, 10.214], [9.901, 13.596, 9.433], [10.227, 8.631, 0.897], [6.551, 4.078, 14.324], [6.285, 12.103, 4.391], [3.349, 10.015, 10.687], [11.153, 11.177, 9.793], [5.516, 12.832, 8.588], [14.173, 9.178, 4.272], [12.081, 6.592, 3.622], [14.686, 3.414, 12.287], [3.293, 9.808, 6.044], [2.193, 5.423, 14.788], [8.244, 6.567, 4.641], [13.343, 3.38, 1.343], [2.076, 11.187, 14.583], [9.053, 4.129, 7.352], [14.578, 2.771, 7.931], [14.046, 7.928, 14.729], [6.843, 14.034, 12.298], [12.337, 0.553, 13.763], [6.114, 7.507, 8.354], [6.013, 7.06, 1.54], [14.286, 10.746, 11.77], [4.7, 13.679, 0.583], [14.689, 7.349, 10.604], [3.414, 2.514, 5.532], [7.09, 0.779, 6.236], [1.982, 14.085, 7.176], [8.011, 10.093, 10.433], [6.269, 10.082, 14.102], [3.697, 5.343, 11.391]]}}, "structure_relaxed_by_dft": {"cubic_cell_side_angstrom": 14.99, "positions_angstrom": {"Ge": [[7.911, 12.134, 13.786], [13.528, 8.423, 6.618], [7.531, 12.667, 10.196], [3.684, 10.251, 3.288], [5.49, 0.428, 8.298], [3.941, 12.105, 12.583], [14.88, 12.306, 13.941], [9.241, 1.569, 2.209], [6.871, 1.518, 14.905], [9.839, 4.37, 11.697], [4.122, 3.741, 14.735], [12.055, 9.769, 14.062], [3.101, 0.804, 0.365], [10.754, 10.652, 7.281], [13.205, 4.785, 5.378]], "Sb": [[13.767, 0.083, 7.379], [11.176, 13.289, 0.295], [5.866, 8.004, 4.354], [4.41, 5.406, 8.525], [0.692, 11.222, 5.868], [7.066, 4.185, 3.463], [12.949, 2.541, 10.316], [8.805, 1.762, 9.021], [9.16, 7.49, 13.56], [12.921, 6.254, 12.621], [2.076, 7.278, 5.654], [3.58, 7.932, 0.529], [0.698, 2.219, 3.03], [8.773, 6.545, 8.9], [1.258, 8.936, 12.801], [11.976, 1.955, 4.591], [4.238, 13.856, 3.311], [0.108, 14.916, 13.365], [6.229, 3.421, 6.207], [14.697, 5.854, 2.279], [5.726, 8.771, 11.568], [3.084, 1.623, 8.119], [1.103, 5.043, 10.121], [7.884, 10.646, 2.2], [9.435, 12.822, 5.197], [1.167, 12.849, 9.724]], "Se": [[11.923, 12.299, 6.037], [14.215, 0.556, 4.506], [8.466, 10.937, 6.798], [10.779, 0.033, 3.156], [7.975, 12.975, 1.014], [11.608, 5.032, 10.197], [10.128, 11.074, 3.393], [13.328, 11.794, 0.736], [6.425, 1.764, 10.065], [11.264, 0.992, 6.904], [9.625, 3.714, 3.209], [11.172, 8.377, 6.841], [14.678, 9.976, 8.009], [3.764, 2.582, 1.856], [7.801, 5.43, 11.025], [2.181, 12.25, 3.243], [13.991, 6.174, 7.245], [6.915, 1.312, 2.522], [10.169, 5.055, 13.974], [2.05, 8.369, 2.57], [0.935, 0.023, 0.949], [9.727, 2.046, 11.559], [10.243, 11.89, 13.18], [4.3, 6.028, 5.11], [9.389, 1.49, 14.858], [0.64, 4.509, 4.521], [11.125, 8.201, 11.941], [3.301, 1.989, 13.292], [2.462, 7.099, 8.317], [2.664, 14.003, 11.441]], "Te": [[13.74, 14.345, 10.295], [9.873, 13.594, 9.392], [10.247, 8.62, 0.898], [6.612, 4.253, 14.395], [6.209, 12.06, 4.3], [3.368, 10.107, 10.715], [11.209, 11.227, 9.763], [5.496, 12.817, 8.609], [14.207, 9.266, 4.259], [12.333, 6.681, 3.58], [14.814, 3.487, 12.235], [3.246, 9.905, 6.018], [2.24, 5.531, 14.716], [8.266, 6.626, 4.679], [13.684, 3.334, 1.383], [2.133, 11.171, 14.616], [9.101, 4.171, 7.335], [14.63, 2.751, 8.0], [14.131, 7.913, 14.779], [6.921, 14.05, 12.344], [12.43, 0.45, 13.933], [6.17, 7.612, 8.391], [6.002, 7.049, 1.671], [14.322, 10.805, 11.852], [4.752, 13.825, 0.497], [14.579, 7.417, 10.604], [3.514, 2.374, 5.482], [7.129, 0.757, 6.268], [1.931, 14.179, 7.224], [8.061, 10.114, 10.569], [6.243, 10.117, 14.122], [3.636, 5.467, 11.324]]}}, "run_times": ["melt and quench on a learned NEP in LAMMPS, and an anneal on PET-MAD-S 1.6, 6 runs (97 to 103 atoms): 849 to 1,201 s each on 4 vCPUs (AMD EPYC, Intel Xeon).", "r²SCAN+rVV10 relaxation in VASP, 6 runs (97 to 103 atoms): 478 to 1,505 s each on 16 vCPUs (AMD EPYC, Intel Xeon).", "r²SCAN response to a field in VASP, with no result, 2 runs: 96 to 10,963 s each on 16 vCPUs (AMD EPYC).", "r²SCAN+rVV10 elastic constants in VASP, 6 runs (97 to 103 atoms): 712 to 1,357 s each on 16 vCPUs (AMD EPYC, Intel Xeon).", "HSE06 levels in VASP, 4 runs (97 to 103 atoms): 178 to 321 s each on 16 vCPUs (AMD EPYC, Intel Xeon).", "r²SCAN optical spectrum in VASP, 4 runs (97 to 103 atoms): 450 to 929 s each on 16 vCPUs (AMD EPYC, Intel Xeon).", "r²SCAN response to a field in VASP, 2 runs (103 atoms): 1,842 to 4,218 s each on 16 vCPUs (AMD EPYC, Intel Xeon).", "r²SCAN+rVV10 force constants in VASP, 2 runs (103 atoms): 584 to 951 s each on 16 vCPUs (AMD EPYC, Intel Xeon)."]}